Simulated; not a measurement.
{"formula": "Al4CO4", "space_group": "Cmc2_1", "property": "infrared spectrum", "method": {"name": "r²SCAN, from the harmonic vibrations at Γ and the Born charges", "program": "dft", "known_error": "In our tests of r²SCAN on 200 measured infrared and Raman lines of 41 crystals, half of the frequencies were within 1.6% and nine in ten within 7%, soft ones worst, but no intensity was compared with a measurement."}, "notes": ["By symmetry, the optical modes are 11A2, seen in Raman spectra alone; and 15A1 + 10B1 + 15B2, seen in both Raman and infrared spectra.", "The lines are at their harmonic, transverse frequencies. Stability away from Γ wasn't calculated. Only some are described one by one, mostly the strongest. Intensities are areas, averaged over directions and for a mole of the formula as it's written. A relative one has the largest as 100, and is null where symmetry forbids the line. Brackets give the direction of the field that is absorbed. Only the main shares of the kinetic energy are given. A line with no motion named may still stretch bonds.", "The remaining notes are on the crystal's structure and ground state.", "The gap in r²SCAN is typically 20 to 30% too narrow, by our tests."], "caution": "Some of these results are doubtful; see the notes after them.", "values": {"infrared_active_lines": 40, "strongest_line_cm-1": 661, "its_intensity_km_per_mol": 1082, "total_intensity_km_per_mol": 6956, "highest_polar_longitudinal_frequency_cm-1": 954, "lines": [{"frequency_cm-1": 158, "symmetry": "A2", "relative_intensity": null, "raman_active": true, "kinetic_energy": "Al 54%, O 41%"}, {"frequency_cm-1": 635, "symmetry": "B1 (∥ a)", "relative_intensity": 30, "raman_active": true, "kinetic_energy": "O 78%, Al 19%", "motion": "stretches Al–O"}, {"frequency_cm-1": 655, "symmetry": "B1 (∥ a)", "relative_intensity": 43, "raman_active": true, "kinetic_energy": "O 70%, Al 29%", "motion": "stretches Al–O"}, {"frequency_cm-1": 661, "symmetry": "A1 (∥ c)", "relative_intensity": 100, "raman_active": true, "kinetic_energy": "O 76%, Al 23%", "motion": "stretches Al–O"}, {"frequency_cm-1": 699, "symmetry": "A1 (∥ c)", "relative_intensity": 23, "raman_active": true, "kinetic_energy": "C 53%, O 25%, Al 22%"}, {"frequency_cm-1": 706, "symmetry": "B2 (∥ b)", "relative_intensity": 94, "raman_active": true, "kinetic_energy": "C 59%, O 21%, Al 20%"}, {"frequency_cm-1": 706, "symmetry": "B1 (∥ a)", "relative_intensity": 68, "raman_active": true, "kinetic_energy": "O 77%, Al 21%", "motion": "stretches Al–O"}, {"frequency_cm-1": 815, "symmetry": "A1 (∥ c)", "relative_intensity": 50, "raman_active": true, "kinetic_energy": "C 77%, Al 16%"}, {"frequency_cm-1": 829, "symmetry": "B1 (∥ a)", "relative_intensity": 54, "raman_active": true, "kinetic_energy": "C 78%, Al 20%"}, {"frequency_cm-1": 919, "symmetry": "B2 (∥ b)", "relative_intensity": 12, "raman_active": true, "kinetic_energy": "O 60%, Al 21%, C 20%", "motion": "stretches Al–O"}], "all_absorbing_lines_cm-1": [184, 185, 198, 215, 247, 275, 280, 288, 326, 339, 371, 379, 385, 400, 408, 426, 441, 502, 507, 517, 536, 561, 607, 635, 638, 655, 661, 685, 699, 706, 706, 711, 749, 760, 815, 828, 829, 876, 891, 919], "their_relative_intensities": [2, 0, 0, 0, 2, 1, 0, 0, 3, 8, 10, 0, 0, 5, 11, 12, 6, 5, 11, 0, 15, 3, 11, 30, 0, 43, 100, 23, 23, 94, 68, 9, 17, 3, 50, 3, 54, 8, 1, 12]}, "structure": {"cell": {"a": 5.737, "b": 8.538, "c": 9.095}, "sites": [["Al", "4a", 0, 0.0619, 0], ["Al", "4a", 0, 0.3986, 0.0804], ["Al", "8b", 0.2288, 0.3359, 0.7904], ["C", "4a", 0, 0.1952, 0.1747], ["O", "4a", 0, 0.1952, 0.8448], ["O", "4a", 0, 0.4419, 0.7008], ["O", "8b", 0.2449, 0.0652, 0.4661]], "relaxed_in": "r²SCAN", "starting_structure": "a measured one from the Crystallography Open Database"}, "ground_state": {"method": "r²SCAN", "program": "dft", "energy_above_hull_meV_per_atom": 0, "magnetic_order": "none"}, "notes_on_the_results": {"notes": ["The second strongest line, at 706 cm⁻¹, is 94% as strong as the strongest, so a small error could make them change places.", "The Born charges, as means over directions and each element's atoms, are 2.51 for Al, −2.05 for C and −2.00 for O."]}, "run_times": {"this_property": ["r²SCAN DFPT Γ-point phonons, permittivity and Born charges with their ground state (18 atoms, 48 k-points, 192-point k-mesh for the field's response in a reduced basis): 3.9 min on 16 vCPUs (Intel Xeon)."]}}